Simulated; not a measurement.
{"material": "Hf0.5Zr0.5O2 with N on 3.12% of the anion sites and compensating vacancies on 1.56% of the O sites, as a (001) film at +2% biaxial strain", "series": ["Hf0.5Zr0.5O2 with 2 N on anion sites and 1 anion vacancy, in a cell of 32 formula units, as a (001) film: the strain changes", "Fluorite oxides with 2 N on anion sites and 1 anion vacancy, in a cell of 32 formula units, as a (001) film at +2% strain: the host changes"], "method": "Plane-wave PAW DFT in our DFT code, with static nuclei, in a neutral periodic cell of 32 formula units, Hf16Zr16O61N2. Structures were searched with the learned potential PET-MAD, which also proposed the steps, and relaxed on r²SCAN+rVV10's forces at the k-point (¼, ¼, ¼). Values in r²SCAN, PBEsol and LDA are each relaxed again in that functional, on its own lattice, and HSE06's are single points on the r²SCAN+rVV10 structures. Energies, gaps and charges are taken on four k-points that include Γ, after a search for lower electronic states, which also tries spin in the main method, and in the others if the gap is narrow. A gap is between the last filled and the first empty level there, a defect's included. The smooth cutoff is centred at 570 eV, or 510 eV in HSE06. The film is a bulk cell with no surfaces, whose plane is held at this strain from the same composition's stress-free polar phase (positive is tensile). It can stretch and shear out of that plane. The polar phase's long axis is a, its polar and spacer layers alternate along b, and its polar axis is c. Space groups are those of the pure oxides. The starting state was tested for a plateau by relaxing its atoms further, towards 0.001 eV/Å, and then its cell if they moved, and any fall of over 0.5 meV per formula unit was kept. The reversed states and any minimum on a route weren't tested so. The cations are in one fixed quasi-random arrangement. Coordinations are Hoppe's effective ones, with their weighted bond lengths. The dopants' and vacancies' sites aren't searched again in the reversed state, so it can differ in energy. Uniform reversal is a climbing elastic band on which the rows of anions along c are held in step, as is the ions' net shift along a and b. The atoms are otherwise free. A barrier is its top over the starting state. That top wasn't tested for a second unstable direction, so a lower way may lie beside it. The polarisation is half the charge that a reversal moves along c, by Berry phases. Those phases, and the images' and the reversed state's energies, are at (¼, ¼, ¼). The steepest slope is the field along c at which the band's own path would run downhill throughout. Nothing is relaxed in a field, so it only estimates the intrinsic coercive field. Real films switch by nuclei and moving walls, at lower fields. The free path holds no atoms, and its barrier depends on the cell's size. It was searched with PET-MAD, on which its way between the saddles rests. The other methods have only the saddle that is highest in the main one.", "known_errors": ["The checks against measurements give mean differences, for r²SCAN+rVV10 unless another method is named. Our marks were set beforehand. A value's is in brackets, and changes between compositions or stresses have to be within 50% of their size, with 80% going the right way.", "The polarisation by the tetragonal route, against spontaneous ones inferred from Y-doped HfO2 films: 12% off on 3 values (mark 20%). This met our marks.", "That polarisation, against √3 times the remanent one of (111) HfO2 films with Ce, Y or Zr: 2.1 times as large on 5 values (mark 20%); the changes are 46% off; 2 of 2 go the right way. This missed our marks. A remanent value counts only the part of a film that is polar and switches.", "The steepest slope of a uniform reversal's energy against its polarisation, on the route where it's least, against the coercive fields along c of (111) HfO2 films with Ce, Y or Zr: 7.7 times as large on 5 values (mark 50%). This missed our marks. Films switch by nuclei and moving walls.", "Barriers have no measured values. Other dopants weren't checked, nor the effects of vacancies or strain.", "VASP's r²SCAN+rVV10 differs by 4% on 22 barriers (of 74 meV per formula unit on average).", "In undoped crystals, on 24 barriers (of 106 meV per formula unit on average), the differences from the RPA are 5% for r²SCAN+rVV10, 7% for r²SCAN, 5% for PBEsol, 9% for LDA and 12% for HSE06.", "The free path is searched twice, the second time harder, and the lower sound one is kept. ", "Our DFT code warns that the Berry phases' mesh is coarse, but 2×2×4 k-points changed 15 polarisations by 0.3% at most.", "Another quasi-random arrangement of the dopants changed 48 uniform barriers by 11% on average, and 37 meV per formula unit at most."], "doubts": ["Some of these results are doubtful; see the notes after them."], "starting_state": {"r²SCAN+rVV10": {"a_b_c_A": [5.352, 5.142, 5.023], "angles_deg": [90.0, 89.8, 90.0], "volume_per_cation_site_A3": 34.56, "by_element": {"Hf": {"coordination": 6.6, "bond_A": 2.146, "bader_charge_e": 2.72}, "Zr": {"coordination": 6.5, "bond_A": 2.156, "bader_charge_e": 2.67}, "O": {"coordination": 3.4, "bond_A": 2.151, "bader_charge_e": -1.36}, "N": {"coordination": 3.8, "bond_A": 2.143, "bader_charge_e": -1.7}}, "mean_anion_shifts_from_fluorite_A": {"tetragonal_along_a": 0.363, "polar_along_c": 0.254, "antipolar_along_c": 0.256}, "mean_stress_in_the_plane_GPa": 8.4}, "gap_eV": {"r²SCAN+rVV10": 3.46, "HSE06": 4.43}}, "uniform_reversal": {"by the tetragonal structure": {"motion": "The threefold oxygens go back through their fluorite sites, and the same layers end polar.", "barrier_meV_per_formula_unit": {"r²SCAN+rVV10": 53.9, "LDA": 55.1, "HSE06": 55.7}, "polarisation_uC_per_cm2": {"r²SCAN+rVV10": 42.5, "r²SCAN": 40.0, "PBEsol": 43.4, "LDA": 46.4}, "steepest_slope_as_a_field_there_and_back_MV_per_cm": {"r²SCAN+rVV10": [10.8, 8.3], "LDA": [11.8, 8.9]}, "reversed_state's_energy_meV_per_formula_unit": {"r²SCAN+rVV10": 9.5, "r²SCAN": 8.2, "PBEsol": 8.8, "LDA": 10.5}, "no_field": "In r²SCAN and PBEsol the band takes another way, or is too irregular for one.", "r²SCAN+rVV10": {"tetragonal_minimum": "none, so the band may pass by other structures", "anions'_mean_travel_against_the_cations_A": 0.495, "effective_charge_of_an_anion_over_that_travel_e": -1.88, "images": {"charge_switched_uC_per_cm2": [0.0, 5.2, 10.9, 17.8, 26.0, 35.0, 42.1, 42.1, 45.5, 52.5, 59.8, 66.7, 73.2, 79.2, 84.9], "energy_meV_per_formula_unit": [0.0, 4.5, 16.2, 31.8, 45.6, 51.9, 53.9, 53.9, 52.8, 50.3, 44.4, 35.0, 23.7, 13.8, 9.5], "largest_force_left_eV_per_A": 0.04}}, "top": {"r²SCAN+rVV10": {"a_b_c_A": [5.352, 5.142, 5.025], "angles_deg": [89.8, 89.8, 90.0], "volume_per_cation_site_A3": 34.58, "by_element": {"Hf": {"coordination": 5.9, "bond_A": 2.129, "bader_charge_e": 2.72}, "Zr": {"coordination": 5.9, "bond_A": 2.142, "bader_charge_e": 2.67}, "O": {"coordination": 3.0, "bond_A": 2.135, "bader_charge_e": -1.36}, "N": {"coordination": 3.7, "bond_A": 2.147, "bader_charge_e": -1.74}}, "mean_anion_shifts_from_fluorite_A": {"tetragonal_along_a": 0.316, "polar_along_c": 0.007, "antipolar_along_c": -0.014}, "mean_stress_in_the_plane_GPa": 8.3}, "gap_eV": {"r²SCAN+rVV10": 3.63, "HSE06": 4.6}}}, "with the layers changing roles": {"motion": "The spacer layers turn polar as the polar ones turn into spacers. Halfway is the Pbcn structure, or the tetragonal one where the antipolar shift vanishes.", "barrier_meV_per_formula_unit": {"r²SCAN+rVV10": 31.0, "r²SCAN": 25.2, "PBEsol": 30.6, "LDA": 38.9}, "polarisation_uC_per_cm2": {"r²SCAN+rVV10": 44.5, "r²SCAN": 41.0, "PBEsol": 45.1, "LDA": 48.6}, "steepest_slope_as_a_field_there_and_back_MV_per_cm": {"r²SCAN+rVV10": [33.9, 26.1], "r²SCAN": [31.9, 27.3], "PBEsol": [36.7, 27.1]}, "reversed_state's_energy_meV_per_formula_unit": {"r²SCAN+rVV10": 25.2, "r²SCAN": 24.2, "PBEsol": 26.9, "LDA": 28.9}, "no_field": "In LDA the band takes another way, or is too irregular for one.", "antipolar_shift_near_halfway_A": {"r²SCAN+rVV10": 0.26, "r²SCAN": 0.26, "PBEsol": 0.26, "LDA": 0.25}, "r²SCAN+rVV10": {"note": "A structure on the way lies below both polar states, so they're only metastable against it.", "anions'_mean_travel_against_the_cations_A": 0.513, "effective_charge_of_an_anion_over_that_travel_e": -1.9, "images": {"charge_switched_uC_per_cm2": [0.0, 5.0, 10.3, 15.5, 18.9, 28.2, 37.4, 43.9, 46.8, 48.9, 54.8, 62.9, 73.0, 80.1, 84.1, 89.0], "energy_meV_per_formula_unit": [0.0, 8.2, 18.0, 15.9, 0.7, 4.2, -13.2, -42.5, -56.5, -39.9, -7.1, 18.4, 23.2, 31.0, 28.5, 25.2], "largest_force_left_eV_per_A": 0.06}}, "top": {"r²SCAN+rVV10": {"a_b_c_A": [5.352, 5.142, 5.045], "angles_deg": [89.7, 92.2, 90.0], "volume_per_cation_site_A3": 34.69, "by_element": {"Hf": {"coordination": 6.3, "bond_A": 2.127, "bader_charge_e": 2.72}, "Zr": {"coordination": 6.3, "bond_A": 2.139, "bader_charge_e": 2.67}, "O": {"coordination": 3.3, "bond_A": 2.138, "bader_charge_e": -1.36}, "N": {"coordination": 3.0, "bond_A": 2.063, "bader_charge_e": -1.68}}, "mean_anion_shifts_from_fluorite_A": {"tetragonal_along_a": 0.384, "polar_along_c": -0.209, "antipolar_along_c": 0.257}, "mean_stress_in_the_plane_GPa": 5.5}, "gap_eV": {"r²SCAN+rVV10": 2.98, "HSE06": 3.88}}}, "across the cation planes": {"motion": "The threefold oxygens go on through a plane of cations, by the Pbcm structure. That moves charge the opposite way to the other two routes.", "barrier_meV_per_formula_unit": {"r²SCAN+rVV10": 172.7, "r²SCAN": 188.5, "PBEsol": 171.6, "LDA": 164.0, "HSE06": 206.8}, "polarisation_uC_per_cm2": {"r²SCAN+rVV10": 69.6, "r²SCAN": 71.5, "PBEsol": 69.1, "LDA": 67.9}, "steepest_slope_as_a_field_there_and_back_MV_per_cm": {"r²SCAN+rVV10": [16.7, 15.9], "r²SCAN": [17.7, 17.0], "PBEsol": [16.9, 16.3], "LDA": [17.0, 16.4]}, "reversed_state's_energy_meV_per_formula_unit": {"r²SCAN+rVV10": 16.4, "r²SCAN": 15.6, "PBEsol": 15.2, "LDA": 15.9}, "r²SCAN+rVV10": {"anions'_mean_travel_against_the_cations_A": 0.733, "effective_charge_of_an_anion_over_that_travel_e": -2.08, "images": {"charge_switched_uC_per_cm2": [0.0, 8.2, 19.3, 34.1, 51.8, 70.9, 89.1, 105.7, 119.9, 130.8, 139.3], "energy_meV_per_formula_unit": [0.0, 10.0, 43.2, 96.5, 150.1, 172.7, 152.2, 104.2, 55.8, 25.6, 16.4], "largest_force_left_eV_per_A": 0.06}}, "top": {"r²SCAN+rVV10": {"a_b_c_A": [5.352, 5.142, 4.884], "angles_deg": [89.4, 90.0, 90.0], "volume_per_cation_site_A3": 33.6, "by_element": {"Hf": {"coordination": 6.2, "bond_A": 2.141, "bader_charge_e": 2.71}, "Zr": {"coordination": 6.2, "bond_A": 2.152, "bader_charge_e": 2.66}, "O": {"coordination": 3.1, "bond_A": 2.136, "bader_charge_e": -1.35}, "N": {"coordination": 3.9, "bond_A": 2.123, "bader_charge_e": -1.68}}, "mean_anion_shifts_from_fluorite_A": {"tetragonal_along_a": 0.359, "polar_along_c": 0.609, "antipolar_along_c": 0.61}, "mean_stress_in_the_plane_GPa": 9.3}, "gap_eV": {"r²SCAN+rVV10": 2.69, "HSE06": 3.68}}}}, "easiest_uniform_route": {"r²SCAN+rVV10": "with the layers changing roles", "LDA": "with the layers changing roles"}, "lowest_free_path_found": {"search": "PET-MAD relaxed 14 paths, towards 3 reversed states. The one that was kept, by its r²SCAN+rVV10 top, began as the route by the tetragonal structure, taken as a moving front. It has 4 high summits in PET-MAD, of which r²SCAN+rVV10 refined 2.", "barrier_meV_per_formula_unit": {"r²SCAN+rVV10": 27.7, "r²SCAN": 21.4, "PBEsol": 22.3, "LDA": 29.7, "HSE06": 17.3}, "PET-MAD": {"deepest_well_on_the_way_under_both_polar_states_meV_per_formula_unit": 35}, "r²SCAN+rVV10": {"barrier_eV_per_cell": 0.89, "barrier_over_the_lowest_uniform_one": 0.89, "rows_of_oxygen_at_the_top": {"under a fifth of the way": 0, "on their way": 8, "over four fifths of the way": 0}}, "top": {"r²SCAN+rVV10": {"a_b_c_A": [5.352, 5.142, 5.063], "angles_deg": [91.0, 93.8, 90.0], "volume_per_cation_site_A3": 34.76, "by_element": {"Hf": {"coordination": 6.3, "bond_A": 2.129, "bader_charge_e": 2.72}, "Zr": {"coordination": 6.0, "bond_A": 2.13, "bader_charge_e": 2.67}, "O": {"coordination": 3.1, "bond_A": 2.131, "bader_charge_e": -1.35}, "N": {"coordination": 3.9, "bond_A": 2.143, "bader_charge_e": -1.76}}, "mean_anion_shifts_from_fluorite_A": {"tetragonal_along_a": 0.343, "polar_along_c": -0.031, "antipolar_along_c": 0.001}, "mean_stress_in_the_plane_GPa": 5.2}, "gap_eV": {"r²SCAN+rVV10": 3.96, "HSE06": 4.96}}}, "changes": {"from": "Hf0.5Zr0.5O2 with N on 3.12% of the anion sites and compensating vacancies on 1.56% of the O sites, as a (001) film at 0% biaxial strain", "the barrier to uniform reversal by the tetragonal structure, in meV per formula unit": {"r²SCAN+rVV10": 0.5, "LDA": 4.4, "HSE06": 4.8, "methods_agree_on_the_sign": "too close to tell among these, but there is no value in r²SCAN and PBEsol"}, "the barrier to uniform reversal with the layers changing roles, in meV per formula unit": "Not compared, as the two cases' bands pass by different structures halfway.", "the barrier to uniform reversal across the cation planes, in meV per formula unit": {"r²SCAN+rVV10": 4.9, "r²SCAN": 10.0, "PBEsol": 3.9, "LDA": -2.3, "HSE06": 10.9, "methods_agree_on_the_sign": "no"}, "the barrier on the lowest free path found, in meV per formula unit": {"r²SCAN+rVV10": -14.3, "r²SCAN": -20.5, "PBEsol": -16.8, "LDA": -11.6, "HSE06": -25.5, "methods_agree_on_the_sign": "yes", "note": "The other case's record lists a doubt on this. The two paths lead to different reversed states, by different routes, which the methods can rank differently."}, "the polarisation that reverses by the tetragonal structure, in μC/cm²": {"r²SCAN+rVV10": -7.0, "r²SCAN": -7.9, "PBEsol": -6.8, "LDA": -5.5, "methods_agree_on_the_sign": "yes"}, "the polarisation that reverses across the cation planes, in μC/cm²": {"r²SCAN+rVV10": 2.4, "r²SCAN": 3.3, "PBEsol": 2.2, "LDA": 0.8, "methods_agree_on_the_sign": "yes"}}, "r²SCAN+rVV10_structure_at_the_top_with_the_layers_changing_roles": {"cell_A": [[10.705, 0.0, 0.0], [0.0, 10.285, 0.0], [-0.384, 0.054, 10.082]], "fractional_positions": {"Hf": "0.0181 0.9924 0.0328; 0.0205 0.0057 0.5207; 0.9898 0.2603 0.7851; 0.0186 0.4902 0.5307; 0.9878 0.7598 0.2845; 0.2673 0.2631 0.5381; 0.2712 0.7491 0.5248; 0.4778 0.2687 0.2761; 0.4902 0.2594 0.7894; 0.5145 0.5090 0.0186; 0.5188 0.4892 0.5359; 0.4875 0.7575 0.2886; 0.7353 0.0002 0.7831; 0.7681 0.2445 0.0258; 0.7617 0.2435 0.5384; 0.7664 0.7580 0.0300", "Zr": "0.9806 0.2635 0.2807; 0.0127 0.5075 0.0227; 0.9774 0.7607 0.7784; 0.2385 0.9889 0.2859; 0.2330 0.9895 0.7814; 0.2621 0.2459 0.0213; 0.2293 0.4908 0.2804; 0.2397 0.4944 0.7866; 0.2686 0.7570 0.0335; 0.5168 0.9946 0.0365; 0.5018 0.0271 0.5046; 0.4692 0.7506 0.7889; 0.7391 0.9882 0.2894; 0.7292 0.4860 0.2805; 0.7418 0.4861 0.7873; 0.7661 0.7359 0.5165", "O": "0.1842 0.0927 0.1135; 0.0760 0.0978 0.3535; 0.1832 0.0978 0.6057; 0.0791 0.1019 0.8683; 0.0886 0.3756 0.1601; 0.1382 0.3569 0.4078; 0.1135 0.3555 0.6568; 0.1394 0.3634 0.9085; 0.1804 0.5983 0.1087; 0.0717 0.5968 0.3628; 0.1857 0.5942 0.6069; 0.0735 0.5983 0.8520; 0.1104 0.8614 0.1615; 0.1409 0.8597 0.4111; 0.0904 0.8747 0.6600; 0.1374 0.8598 0.9088; 0.4323 0.1542 0.1072; 0.3350 0.1445 0.3769; 0.4279 0.1668 0.6160; 0.3243 0.1549 0.8515; 0.3360 0.3719 0.1637; 0.3868 0.3936 0.4096; 0.3660 0.3980 0.6605; 0.3937 0.3836 0.9137; 0.4349 0.6537 0.1191; 0.3221 0.6559 0.3538; 0.4410 0.6606 0.6011; 0.3648 0.8899 0.1621; 0.3874 0.8855 0.4089; 0.3559 0.8834 0.6595; 0.3858 0.8979 0.9110; 0.6866 0.0920 0.1126; 0.5719 0.0998 0.3392; 0.5787 0.1005 0.8708; 0.5871 0.3795 0.1611; 0.6348 0.3530 0.4105; 0.6127 0.3570 0.6621; 0.6429 0.3590 0.9128; 0.6832 0.5985 0.1058; 0.5785 0.5990 0.3702; 0.6838 0.5897 0.6138; 0.5811 0.5932 0.8530; 0.6138 0.8564 0.1603; 0.6327 0.8611 0.4218; 0.6356 0.8556 0.8911; 0.9342 0.1523 0.1081; 0.8247 0.1500 0.3672; 0.9301 0.1461 0.6172; 0.8285 0.1551 0.8569; 0.8392 0.3749 0.1611; 0.8873 0.3933 0.4090; 0.8626 0.3817 0.6605; 0.8927 0.3849 0.9114; 0.9329 0.6614 0.1103; 0.8247 0.6538 0.3454; 0.9336 0.6478 0.6053; 0.8294 0.6463 0.8708; 0.8611 0.8908 0.1588; 0.8917 0.8872 0.4124; 0.8185 0.8580 0.6679; 0.8896 0.8940 0.9074", "N": "0.3346 0.6479 0.8707; 0.6689 0.0800 0.6078"}}, "notes_on_the_results": {"doubts": ["In r²SCAN the band by the tetragonal structure falls into another phase, and has its top between two forms of that, so its top (38.5 meV per formula unit) isn't counted as this route's barrier.", "In PBEsol the band by the tetragonal structure falls into another phase, and has its top between two forms of that, so its top (40.2 meV per formula unit) isn't counted as this route's barrier.", "In r²SCAN+rVV10 and LDA the band by the tetragonal structure turns sharply at its highest image, which thus wasn't climbing when the band ended. So that barrier is only that image's height, and may be no saddle's.", "In r²SCAN+rVV10 the band with the layers changing roles passes through a structure 56 meV per formula unit below both polar states. The barrier that is given counts from the start, and the climb out of that structure is larger.", "The structure found as the top of the route with the layers changing roles lies no higher than an end of its path in HSE06 (25.2 meV per formula unit), so it's no top there, and isn't given as a barrier.", "In PET-MAD the free path passes through a structure 35 meV per formula unit below both polar states. The barrier that is given counts from the start, and the climb out of that structure is larger.", "On the free path HSE06 has only a point at the r²SCAN+rVV10 top, and is much lower there. Its own top may lie elsewhere on that path and be higher."]}, "run_times": ["tighter r²SCAN+rVV10 relaxations of the phases in our DFT code, 5 runs (95 atoms): 57 to 102 s each on 8 vCPUs (AMD EPYC, AMD EPYC 9755).", "one route's r²SCAN+rVV10 relaxations and elastic bands in our DFT code, with starts and steps from PET-MAD, 3 runs (95 atoms): 710 to 2,790 s each on 8 vCPUs (AMD EPYC 9755).", "a search for paths with PET-MAD, and its r²SCAN+rVV10 saddles in our DFT code, 2 runs (95 atoms): 1,672 to 2,100 s each on 16 vCPUs (AMD EPYC 9755, Intel Xeon 6975P-C).", "r²SCAN+rVV10 single points in our DFT code, with a search for lower electronic states and Bader charges (95 atoms): 1,870 s on 8 vCPUs (AMD EPYC 9755).", "the phases, bands and saddle relaxed again in r²SCAN, in our DFT code, with steps from PET-MAD (95 atoms): 7,007 s on 8 vCPUs (AMD EPYC 9755).", "tighter r²SCAN relaxations of the phases in our DFT code (95 atoms): 269 s on 8 vCPUs (AMD EPYC 9755).", "r²SCAN single points in our DFT code, with a search for lower electronic states (95 atoms): 939 s on 8 vCPUs (AMD EPYC 9755).", "the phases, bands and saddle relaxed again in PBEsol, in our DFT code, with steps from PET-MAD (95 atoms): 6,394 s on 8 vCPUs (AMD EPYC 9755).", "tighter PBEsol relaxations of the phases in our DFT code (95 atoms): 165 s on 8 vCPUs (AMD EPYC 9755).", "PBEsol single points in our DFT code, with a search for lower electronic states (95 atoms): 260 s on 8 vCPUs (AMD EPYC 9755).", "the phases, bands and saddle relaxed again in LDA, in our DFT code, with steps from PET-MAD (95 atoms): 1,875 s on 8 vCPUs (AMD EPYC 9755).", "tighter LDA relaxations of the phases in our DFT code (95 atoms): 152 s on 8 vCPUs (AMD EPYC 9755).", "LDA single points in our DFT code, with a search for lower electronic states (95 atoms): 216 s on 8 vCPUs (AMD EPYC 9755).", "HSE06 single points in our DFT code, with a search for lower electronic states, 2 runs (95 atoms): 14 to 68 s each on one H100.", "r²SCAN+rVV10 single points in our DFT code, with a search for lower electronic states and Berry phases (95 atoms): 2,690 s on 8 vCPUs (AMD EPYC 9755).", "r²SCAN single points in our DFT code, with a search for lower electronic states and Berry phases (95 atoms): 3,958 s on 8 vCPUs (AMD EPYC 9755).", "PBEsol single points in our DFT code, with a search for lower electronic states and Berry phases (95 atoms): 932 s on 8 vCPUs (AMD EPYC 9755).", "LDA single points in our DFT code, with a search for lower electronic states and Berry phases (95 atoms): 863 s on 8 vCPUs (AMD EPYC 9755)."]}